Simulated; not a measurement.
{"formula": "BaPbSiS4", "space_group": "P2_1/m", "property": "relaxed structure and formation energy", "method": {"name": "r²SCAN+rVV10", "program": "dft"}, "notes": ["A learned potential took the relaxation's first steps, and DFT finished it. No distortion of lower symmetry was looked for, except any that an order of spins or orbitals brings, so the crystal may be unstable against one.", "The values with spin–orbit coupling rest on a further run, with no atom moved. All the others leave it out. In our tests on four compounds of Pb, formation energies lay 0.12 eV per atom below measured enthalpies on average without the coupling, and 0.03 below with it.", "The hull is built from a list of measured and predicted phases of these elements, in the same method. Most of those were relaxed by a learned potential and then loosely by DFT, which in a few left the potential's cell as it was.", "Without spin–orbit coupling, which lowers free atoms of Tl, Pb, Bi and Po, the cohesive energy is too high.", "A label such as S1 counts that element's sites, in the structure's order.", "The formation energy is relative to bcc Ba, fcc Pb, diamond Si and orthorhombic S₈.", "Our list of phases has no other structure of this formula, so none was compared.", "The gap in r²SCAN+rVV10 is typically 20 to 30% too narrow, by our tests.", "With spin–orbit coupling a gap in r²SCAN+rVV10 is usually too narrow, so it needn't be nearer the real one than the gap without."], "values": {"formation_energy_eV_per_atom": -1.342, "energy_above_hull_meV_per_atom": 0, "cohesive_energy_eV_per_atom": 4.55, "band_gap_eV": 2.91, "gap_is_direct": false, "least_direct_gap_eV": 3.01, "density_g_per_cm3": 4.68, "volume_Å3_per_atom": 25.37, "magnetic_order": "none", "formation_energy_with_spin_orbit_eV_per_atom": -1.304, "band_gap_with_spin_orbit_eV": 2.54, "least_direct_gap_with_spin_orbit_eV": 2.57, "dimensions_of_bonding": 3, "is_polar": false, "nearest_neighbours_Å": {"Si–S": 2.11, "Pb–S": 2.88, "Ba–S": 3.18}, "neighbours": {"Ba": "8 S at 3.18 to 3.44 Å", "Pb": "6 S at 2.88 to 3.23 Å [2 more S at 3.49 Å]", "Si": "4 S (2 at 2.11 and 2 at 2.13 Å) [SiS₄ tetrahedron, angles 105 to 112°]", "S1": "1 Si at 2.13 Å, 1 Pb at 2.88 Å and 1 Ba at 3.18 Å", "S2": "1 Si at 2.13 Å, 1 Pb at 2.94 Å and 3 Ba (1 at 3.18 and 2 at 3.44 Å)", "S3": "1 Si at 2.11 Å, 2 Pb at 2.99 and 3.23 Å and 2 Ba at 3.19 and 3.25 Å"}, "shortest_distances_of_other_pairs_Å": {"Pb–Si": 3.51, "Ba–Si": 3.76}, "lowest_mixture_of_other_formulas": [{"formula": "Pb2SiS4", "space_group": "P2_1/c", "share_of_atoms": 0.5, "formation_energy_eV_per_atom": -0.75, "structure_is_from": "the Materials Project"}, {"formula": "Ba2SiS4", "space_group": "P2_1/m", "share_of_atoms": 0.5, "formation_energy_eV_per_atom": -1.919, "structure_is_by_analogy": true}], "energy_above_that_mixture_meV_per_atom": -8}, "structure": {"cell": {"a": 6.553, "b": 6.673, "c": 8.6, "beta": 109.19}, "sites": [["Ba", "2e", 0.2086, 0.25, 0.4233], ["Pb", "2e", 0.274, 0.25, 0.9614], ["Si", "2e", 0.7069, 0.25, 0.7989], ["S", "2e", 0.889, 0.25, 0.054], ["S", "2e", 0.9105, 0.25, 0.6497], ["S", "4f", 0.4996, 0.4982, 0.258]], "relaxed_in": "r²SCAN+rVV10", "before_relaxation": {"source": "a calculated one from the Alexandria database", "space_group": "P2_1/m", "cell": {"a": 6.769, "b": 6.756, "c": 8.613, "beta": 108.68}, "sites": [["Ba", "2e", 0.2184, 0.25, 0.4294], ["Pb", "2e", 0.2665, 0.25, 0.9596], ["Si", "2e", 0.7154, 0.25, 0.8028], ["S", "2e", 0.8964, 0.25, 0.0565], ["S", "2e", 0.909, 0.25, 0.6476], ["S", "4f", 0.4871, 0.5006, 0.2521]]}}, "notes_on_the_results": {"notes": ["Through its 8 S, Ba shares faces with 2 Pb, edges with 4 Ba and 3 Si, and corners with 2 Ba, 6 Pb and 2 Si. Through its 6 S, Pb shares faces with 2 Ba, edges with 2 Pb and 2 Si, and corners with 6 Ba and 2 Si. Through its 4 S, Si shares edges with 3 Ba and 2 Pb, and corners with 2 Ba and 2 Pb.", "No moments survive from a start with parallel spins.", "The band gap is indirect, from a point near k = (0.3, 0.28, 0.24) to the zone-boundary point k = (0.5, 0, 0). The least direct gap lies at a point near k = (0.5, 0.08, 0). Here k is in the reciprocal axes of the conventional cell."], "on_the_method": {"known_error": "On compounds with a large volume per atom in our tests, it missed measured formation enthalpies by 0.06 eV per atom and volumes by 1.7% on average. Its competing phases and elements may have used any of our builds. Put on one zero, their energies agreed within 0.13 meV per atom in nine of ten, but about one magnetic run in fifty ended in another state."}}, "run_times": {"relaxation_and_ground_state": ["The learned potential PET-MAD, first guess at the structure, which DFT may not use (14 atoms): 10 s on 4 vCPUs (AMD EPYC).", "r²SCAN+rVV10 single point, 2 runs (14 atoms): 9 s (3×3×3 k-mesh) and 18 s (24 k-points, spin-polarised) on 4 vCPUs (Intel Xeon).", "r²SCAN+rVV10 single point (14 atoms, 120 k-points): 7 s on 16 vCPUs (Intel Xeon).", "r²SCAN+rVV10 relaxation (14 atoms, 24 k-points, 8 steps): 7 s on 16 vCPUs (AMD EPYC).", "r²SCAN+rVV10 single point with band energies, 3 runs (14 atoms, 24 k-points): from 5 s (bands at 49 k-points) to 7 s (bands at 23 k-points) on 16 vCPUs (AMD EPYC), summing to 19 s.", "r²SCAN+rVV10+SOC single point with band energies, 2 runs (14 atoms, 3×3×3 k-mesh): 14 s (with a search for the band edges over many further k-points) and 22 s (bands at 14 k-points) on 16 vCPUs.", "Together these used 21 vCPU-minutes."]}}